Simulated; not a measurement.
{"property": "migration barrier of a dopant or an impurity", "host": "Si3N4", "host_structure": "β-phase", "guest": "P", "defect": "interstitial P", "charge": 1, "unpaired_electrons": 0, "choice_of_charge": "A rough first look in r²SCAN tried the charges +5, +3, +1 and −1, and set aside +5, for which it had no lowest form that held its carriers. This one was taken as the lowest of the rest over part of the gap. It needn't be the stable one at a given Fermi level.", "definition": "The highest point of the lowest path that was found on which the guest can travel without end in at least one direction, counted from the defect's lowest form (a form is a relaxed local minimum), at a fixed charge and spin. As for diffusion in equilibrium, the path needn't pass through that form, though a guest that starts there has to get out of it first. The guest may take a host atom's site while that atom stays beside it (within 3.3 Å for the lowest form, unless the path has a lower one, and about 4.3 Å on the way, or 0.3 Å more in the larger cell). It leaves out the energy to form the defect, and any trapping at others.", "method": "Plane-wave PAW DFT in our DFT code, on the host's r²SCAN lattice, with the supercell fixed and all atoms free. Forms were relaxed from many starts and joined by climbing-image elastic bands, in r²SCAN at 420 eV, in 126 sites with one mean-value k-point. The search then went on from its low forms and hops in 280 sites with the Γ point. In all it took 174 relaxations and 139 bands in r²SCAN. r²SCAN's barrier is from single points on the deciding structures, at 520 eV with one mean-value k-point. HSE06's adds to each of those the change from r²SCAN to HSE06 in the 126-site cell, where both relaxed the forms and the bands. HSE06 had no search of its own. The barrier has no spin polarisation. Single points at 420 eV, with the searches' k-points, then tested the lowest form and the highest saddle against r²SCAN's triplet and, if that lay under 2.5 eV above, against a start with opposite spins. Warnings about magnetism can come from those. A charged cell has a uniform background, and no correction, which would nearly cancel in a barrier. There is no zero-point, thermal, spin–orbit or added dispersion term.", "known_errors": "Against measured barriers of interstitials, r²SCAN missed 13 in covalent semiconductors, mostly silicon, by 0.11 eV on average (at worst 0.75 too low); 5 of H, Li and He in TiO₂, SnO₂ and In₂O₃ by 0.42 eV on average (at worst 1.15 too low); and 10 loosely measured ones, most in nitrides, by 0.43 eV on average (at worst 1.15 too low). HSE06 did about as well. None was of a halogen or in HfO₂, ZrO₂ or Al₂O₃, and a measured barrier can include trapping or be along a harder direction. The search can miss a lower form or path. A second one, with other random starts and twice the effort, moved 3 of 97 barriers by over 0.1 eV. VASP, on the same structures, came within 0.02 eV of 18 r²SCAN barriers of closed-shell defects in hosts with a gap, on average, and 0.11 at worst.", "migration_barrier_eV": {"r2SCAN": 0.34, "HSE06": 0.42}, "r2SCAN_barrier_is_for_travel": "along [0 0 1]", "directions": {"about": "These are r²SCAN's as relaxed, and those by extent count from form A. Directions and planes are in the conventional cell, and stand for their equivalents, which together may span more dimensions than one path does. All but the lowest had a lighter search, and so are upper bounds.", "r2SCAN_barriers_by_extent_of_travel_eV": {"along [0 0 1]": 0.35}}, "path": {"about": "Structures and energies here are r²SCAN's as relaxed, before the final single points, and energies count from form A. A letter stands for all of a form's copies by symmetry, and a hop may be taken either way. Up to five of the lowest forms are listed, with those on the path. Other atoms than those named may lie well off their sites.", "forms": {"A": {"r2SCAN_energy_eV": 0.0, "is": "P between the sites. Nearest to the guest are 2 N at 1.95 to 1.97 Å."}, "B": {"r2SCAN_energy_eV": 0.32, "is": "P between the sites. Nearest to the guest are 3 N at 2.30 to 2.34 Å, 3 Si at 2.78 to 2.79 Å and 2 N at 2.86 to 2.87 Å."}, "C": {"r2SCAN_energy_eV": 0.69, "is": "P between the sites. Nearest to the guest are 2 N at 1.81 to 1.99 Å."}, "D": {"r2SCAN_energy_eV": 2.3, "is": "P between the sites. Nearest to the guest are 2 N at 1.62 to 1.77 Å."}, "E": {"r2SCAN_energy_eV": 3.34, "is": "P between the sites. Nearest to the guest are 2 N at 1.65 to 1.82 Å and 1 Si at 2.05 Å."}}, "hops": [{"hop": 1, "between": ["A", "A"], "largest_moves": "P by 0.5 Å", "r2SCAN_energies_along_it_eV": [0.0, 0.08, 0.22, 0.06, 0.0]}, {"hop": 2, "between": ["A", "A"], "largest_moves": "P by 1.4 Å", "r2SCAN_energies_along_it_eV": [0.0, 0.3, 0.33, 0.35, 0.0], "is_the_highest": true}], "a_sequence_of_hops_that_repeats": [1, 2], "at_the_highest_saddle": "Nearest to the guest are 1 N at 2.14 Å and 3 N at 2.49 to 2.61 Å."}, "other_spins_with_energies_over_this_lowest_form": [{"unpaired_electrons": 2, "lowest_form_eV": {"r2SCAN": 0.08, "HSE06": 0.19}, "top_of_its_path_eV": {"r2SCAN": 0.56, "HSE06": 0.7}}], "r2SCAN_as_relaxed_by_sites_in_the_supercell_eV": {"126": 0.32, "280": 0.35, "126, for the larger cell's form and saddle": 0.33}, "structures": {"about": "The cells are the host's r²SCAN ones. The atoms are those within 4.5 Å of the guest, in Å from it, as r²SCAN relaxed them. The saddle needn't lie beside the lowest form.", "space_group": "P6_3/m (176)", "conventional_cell_ang": [[7.605, 0.0, 0.0], [-3.803, 6.587, 0.0], [0.0, 0.0, 2.906]], "supercell_ang": [[0.0, 0.0, 14.528], [15.211, 0.0, 0.0], [-7.606, 13.173, 0.0]], "lowest_form": ["P 0.00 0.00 0.00", "N -1.84 -0.14 -0.63", "N -0.60 1.74 0.71", "Si -2.15 0.81 0.85", "Si 0.23 2.34 -0.78", "N 1.89 1.81 -0.70", "N -1.06 -2.44 0.77", "Si -1.87 -1.99 -0.69", "N 1.40 -2.50 -0.69", "N 2.81 -0.51 0.74", "N -0.64 1.91 -2.21", "Si 2.67 1.24 0.75", "N -2.08 -0.16 2.25", "Si -2.00 0.85 -2.19", "Si 0.60 -3.03 0.76", "Si 0.21 2.33 2.23", "Si 2.82 -1.47 -0.70", "N 1.79 1.64 2.19", "N -1.00 -2.32 -2.14", "Si -1.85 -1.90 2.23", "N 2.77 -0.51 -2.15", "N 1.39 -2.49 2.20", "Si 2.64 1.22 -2.16", "Si 0.60 -3.01 -2.15", "Si 2.80 -1.47 2.20", "N -3.44 1.87 0.76", "N -1.98 -0.14 -3.60", "N -0.62 1.81 3.65", "N 0.39 4.06 -0.71", "Si -2.04 0.81 3.69", "Si 0.20 2.37 -3.64", "N 1.78 1.66 -3.61", "N -3.46 -2.55 -0.70", "N -3.40 1.84 -2.12", "N -1.00 -2.31 3.67", "Si -1.83 -1.87 -3.60"], "highest_saddle": ["P 0.00 0.00 0.00", "N 2.11 -0.14 0.31", "N -1.15 2.18 0.33", "N -1.51 -1.96 0.33", "N 0.89 -2.20 -1.08", "N 1.28 2.10 -1.09", "Si 2.13 1.67 0.35", "Si 0.08 -2.74 0.37", "Si 2.28 -1.13 -1.15", "N -2.58 0.23 -1.09", "Si -2.62 1.19 0.35", "Si -0.35 2.74 -1.13", "N 0.90 -2.22 1.81", "N 1.27 2.07 1.80", "Si -2.38 -1.51 -1.13", "Si 2.25 -1.14 1.82", "N -2.58 0.23 1.80", "Si -0.35 2.72 1.81", "Si -2.36 -1.49 1.81", "N 2.24 -0.16 -2.57", "N -1.52 -1.94 -2.56", "N -1.15 2.20 -2.56", "Si 2.08 1.57 -2.57", "Si 0.06 -2.65 -2.57", "Si -2.56 1.18 -2.56", "N 2.22 -0.17 3.24", "N -1.51 -1.93 3.25", "N -1.15 2.19 3.24", "Si 2.07 1.57 3.26", "Si 0.06 -2.66 3.27", "Si -2.57 1.18 3.25", "N 3.71 2.25 0.35", "N 3.66 -2.15 -1.10", "N -0.16 -4.41 0.35"]}, "warnings_in_any_run_including_those_set_aside": {"cutoff_below_recommended": "The cutoff of 420 eV is below the recommended 500 eV.", "neb_end_point": "The last end point is at least 0.657 eV higher than another geometry on the same side of the energy maximum, so the barrier from this end point is underestimated.", "changed_spin": "The magnetic moment of an atom or the cell changed by 0.1 Bohr magnetons between two SCF runs.", "lost_moment": "An atom or the cell lost its initial magnetic moment.", "neb_electronic_states": "The barrier may be based on energies from two different electronic states."}, "run_times": ["a first look at one charge, with several r²SCAN relaxations side by side, in our DFT code (127 atoms): 299 s on 16 vCPUs (AMD EPYC).", "a stretch of the search, which is many r²SCAN relaxations and elastic bands, in our DFT code, 7 runs (127 to 281 atoms): 1,442 to 6,649 s each on 16 vCPUs (AMD EPYC).", "r²SCAN single point, in our DFT code, 6 runs (127 atoms): 16 to 40 s each on 16 vCPUs (AMD EPYC).", "r²SCAN single point, at the higher cutoff and on the finer mesh, in our DFT code, 5 runs (281 atoms): 53 to 146 s each on 16 vCPUs (AMD EPYC).", "relaxations in r²SCAN and then in HSE06, in our DFT code, 2 runs (127 atoms): 214 s each on 16 vCPUs (AMD EPYC).", "elastic bands in r²SCAN and then in HSE06, with their ends' relaxations, in our DFT code, 3 runs (127 atoms): 358 to 1,026 s each on 16 vCPUs (AMD EPYC).", "HSE06 single point, in our DFT code, 2 runs (127 atoms): 73 to 145 s each on 16 vCPUs (AMD EPYC).", "r²SCAN single points that test a closed shell against spin-polarised states, in our DFT code (281 atoms): 297 s on 16 vCPUs (AMD EPYC).", "r²SCAN and HSE06 single points that test a closed shell against spin-polarised states, in our DFT code, 2 runs (127 atoms): 454 to 505 s each on 16 vCPUs (AMD EPYC)."]}